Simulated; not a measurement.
{"formula": "Lu2Co12P7", "space_group": "P-6", "property": "magnetic moments under pressure", "method": {"name": "r²SCAN, from cells of slightly less and more volume with the shape and atoms relaxed, at 0 K", "program": "dft", "known_error": "In our tests of r²SCAN on three strongly magnetic metals, the net moment's fall with pressure was within 12% of the measured one in two of them, but three times too small in YFe₂, and in 29 crystals whose d ln m/d ln V was 1 or more, another meta-GGA found no magnetic order in half, and typically differed by a factor of two in the rest."}, "notes": ["The remaining notes are on the crystal's structure and ground state.", "r²SCAN puts the magnetic metals Cr, Fe and Co too low in energy beside many of their compounds, so one that has been made can seem unstable, most of all where that element is among its competing phases.", "r²SCAN can give a metal moments that are too large, or that the real one lacks, and can choose the wrong order."], "caution": "Some of these results are doubtful; see the notes after them.", "values": {"log_moment_slope_with_log_volume": 2.22, "hydrostatic_bulk_modulus_GPa": 210}, "structure": {"cell": {"a": 8.889, "c": 3.55}, "sites": [["Lu", "1a", 0, 0, 0], ["Lu", "1d", "1/3", "2/3", 0.5], ["Co", "3j", 0.0999, 0.3935, 0], ["Co", "3j", 0.3935, 0.215, 0], ["Co", "3k", 0.0495, 0.7678, 0.5], ["Co", "3k", 0.5367, 0.1037, 0.5], ["P", "1e", "2/3", "1/3", 0], ["P", "3j", 0.0774, 0.6292, 0], ["P", "3k", 0.2608, 0.0417, 0.5]], "relaxed_in": "r²SCAN", "starting_structure": "a calculated one from the Materials Project"}, "ground_state": {"method": "r²SCAN", "program": "dft", "energy_above_hull_meV_per_atom": 1, "magnetic_order": "ferromagnetic"}, "notes_on_the_results": {"notes": ["With 2% less and more volume (steps of 0.02 in ln V), and the shape and atoms relaxed, in the same magnetic order, the pressure changes by +4.42 and −3.99 GPa, which is a bulk modulus of 210 GPa. Each 1% of volume changes a by 0.28% and c by 0.44%.", "The integral of the spin density's size, which is 0.40 μB per atom, changes by −3.99% when squeezed and by +4.89% when stretched, so d ln m/d ln V is 2.22. The net moment changes by −0.232 and +0.312 μB per formula unit.", "Its elastic constants give a hydrostatic bulk modulus of 192 GPa instead, so the modulus and any slopes are rough."]}, "run_times": {"this_property": ["r²SCAN relaxation in a fixed cell, 7 runs (21 atoms, 504 k-points, spin-polarised): from 77 s (4 steps) to 2.9 min (2 steps) on 16 vCPUs, summing to 15 min."]}}